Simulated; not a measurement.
{"formula": "Cu2Mg2(PO4)2(OH)2·5H2O", "space_group": "C2/c", "property": "electric field gradients and quadrupole couplings", "method": {"name": "r²SCAN+U+rVV10 (U = 3 eV on Cu)", "program": "dft", "known_error": "In our tests on 74 crystals, none a known magnet or with a U, 83 quadrupole couplings lay typically 10% from the measured ones, but small ones can be far off, and in four salts with nearly degenerate d orbitals Fe's Mössbauer splittings were mostly 1.6 to 3 times too large."}, "notes": ["The gradients are for atoms at rest. Vzz is the tensor's principal value of largest size. A coupling is the size of eQVzz/h, for the isotope's tabulated quadrupole moment Q (Stone, IAEA, INDC(NDS)-0833, 2021). A site's number counts its element's sites in the structure's order.", "The gradients are those of the magnetic state, whose order, uneven filling of the orbitals or slight distortion can give a site a gradient or an asymmetry that the structure's symmetry forbids. Where it makes a site's atoms differ, the largest is given. An NQR line leaves out the hyperfine field of that order, which would split it.", "Our tests had no ²H. Where water or a CH₃, NH₃ or NH₄ group turns, a measured coupling is an average, and can be far smaller.", "The remaining notes are on the crystal's structure and ground state.", "In our tests on ten oxides and oxychlorides of divalent Cu, the gap in r²SCAN with a U missed measured ones by 0.4 eV on average, and was from 1.0 too narrow to 0.4 too wide.", "r²SCAN+U+rVV10 can choose the wrong magnetic order, or give one to a crystal that really has none."], "caution": "Some of these results are doubtful; see the notes after them.", "values": {"sites": {"Cu": {"Vzz_1e21_V_per_m2": -16.2, "asymmetry": 0.23, "Vzz_axis": "at 86° to its shortest bond (to O)", "isotope": "63Cu", "quadrupole_coupling_size_MHz": 86.4, "highest_NQR_line_MHz": 43.6}, "Mg": {"Vzz_1e21_V_per_m2": 0.33, "asymmetry": 0.42, "isotope": "25Mg", "quadrupole_coupling_size_MHz": 1.58, "highest_NQR_line_MHz": 0.46}, "H1": {"Vzz_1e21_V_per_m2": 3.57, "asymmetry": 0.13, "isotope": "2H", "quadrupole_coupling_size_MHz": 0.247, "highest_NQR_line_MHz": 0.193}, "H2": {"Vzz_1e21_V_per_m2": 3.24, "asymmetry": 0.16, "isotope": "2H", "quadrupole_coupling_size_MHz": 0.224, "highest_NQR_line_MHz": 0.177}, "H3": {"Vzz_1e21_V_per_m2": 3.44, "asymmetry": 0.11, "isotope": "2H", "quadrupole_coupling_size_MHz": 0.237, "highest_NQR_line_MHz": 0.185}, "H4": {"Vzz_1e21_V_per_m2": 3.15, "asymmetry": 0.09, "isotope": "2H", "quadrupole_coupling_size_MHz": 0.217, "highest_NQR_line_MHz": 0.168}, "H5": {"Vzz_1e21_V_per_m2": 2.78, "asymmetry": 0.13, "isotope": "2H", "quadrupole_coupling_size_MHz": 0.192, "highest_NQR_line_MHz": 0.15}, "H6": {"Vzz_1e21_V_per_m2": 3.88, "asymmetry": 0.02, "isotope": "2H", "quadrupole_coupling_size_MHz": 0.268, "highest_NQR_line_MHz": 0.202}, "P": {"Vzz_1e21_V_per_m2": 3.12, "asymmetry": 0.3}, "O1": {"Vzz_1e21_V_per_m2": -12.6, "asymmetry": 0.84, "isotope": "17O", "quadrupole_coupling_size_MHz": 7.81, "highest_NQR_line_MHz": 2.12}, "O2": {"Vzz_1e21_V_per_m2": -14.0, "asymmetry": 0.69, "isotope": "17O", "quadrupole_coupling_size_MHz": 8.69, "highest_NQR_line_MHz": 2.42}, "O3": {"Vzz_1e21_V_per_m2": -11.0, "asymmetry": 0.84, "isotope": "17O", "quadrupole_coupling_size_MHz": 6.82, "highest_NQR_line_MHz": 1.85}, "O4": {"Vzz_1e21_V_per_m2": 8.48, "asymmetry": 0.18, "isotope": "17O", "quadrupole_coupling_size_MHz": 5.25, "highest_NQR_line_MHz": 1.56}, "O5": {"Vzz_1e21_V_per_m2": 8.52, "asymmetry": 0.04, "isotope": "17O", "quadrupole_coupling_size_MHz": 5.28, "highest_NQR_line_MHz": 1.58}, "O6": {"Vzz_1e21_V_per_m2": 8.42, "asymmetry": 0.33, "isotope": "17O", "quadrupole_coupling_size_MHz": 5.21, "highest_NQR_line_MHz": 1.53}, "O7": {"Vzz_1e21_V_per_m2": 9.64, "asymmetry": 0.3, "isotope": "17O", "quadrupole_coupling_size_MHz": 5.97, "highest_NQR_line_MHz": 1.76}, "O8": {"Vzz_1e21_V_per_m2": -8.84, "asymmetry": 0.77, "isotope": "17O", "quadrupole_coupling_size_MHz": 5.47, "highest_NQR_line_MHz": 1.5}}}, "structure": {"cell": {"a": 22.181, "b": 5.003, "c": 10.449, "beta": 100.06}, "sites": [["Cu", "8f", 0.2454, 0.1514, 0.3678], ["Mg", "8f", 0.1206, 0.1557, 0.4663], ["H", "8f", 0.0048, 0.2141, 0.067], ["H", "8f", 0.0198, 0.4461, 0.3588], ["H", "8f", 0.0369, 0.1922, 0.7681], ["H", "8f", 0.0942, 0.067, 0.1698], ["H", "8f", 0.1047, 0.3174, 0.0888], ["H", "8f", 0.2296, 0.1063, 0.0694], ["P", "8f", 0.1555, 0.3262, 0.7731], ["O", "4e", 0, 0.6968, 0.25], ["O", "8f", 0.033, 0.2868, 0.4114], ["O", "8f", 0.0864, 0.1347, 0.0797], ["O", "8f", 0.114, 0.1083, 0.8137], ["O", "8f", 0.1363, 0.3951, 0.6289], ["O", "8f", 0.1582, 0.4257, 0.3571], ["O", "8f", 0.2134, 0.053, 0.5224], ["O", "8f", 0.2231, 0.2056, 0.786]], "relaxed_in": "r²SCAN+U+rVV10 (U = 3 eV on Cu)", "starting_structure": "a calculated one from the Materials Project"}, "ground_state": {"method": "r²SCAN+U+rVV10", "program": "dft", "energy_above_hull_meV_per_atom": 0, "magnetic_order": "antiferromagnetic"}, "notes_on_the_results": {"notes": ["By Löwdin's projections, Cu's d orbitals hold 9.26 electrons, and dxy + dx²−y² − (dxz + dyz)/2 − dz² is −0.67, with z along the axis of Vzz. These counts move charge from anions to cations, so they compare only between sites with like neighbours, and to about 0.03 electron. A positive imbalance makes Vzz more positive, but uneven p orbitals, which aren't counted, often outweigh it.", "Where the asymmetry is near 1, Vzz's sign and axis say little.", "The remaining notes are on the crystal's structure and ground state.", "The crystal's relaxation began in space group Cc with 66 atoms in the primitive cell, and ended within 0.03 Å of the higher symmetry of space group C2/c.", "The electrons with a U may settle in several states, and this is the lowest that a search found in this cell."]}, "run_times": {"this_property": ["r²SCAN+U+rVV10 single point with electric field gradients (66 atoms, 80 k-points, spin-polarised): 4.8 min on 16 vCPUs (AMD EPYC).", "r²SCAN+U+rVV10 single point (66 atoms, 80 k-points, spin-polarised): 4.9 min on 16 vCPUs (AMD EPYC).", "Together these used 2.6 vCPU-hours."]}}